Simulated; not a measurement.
{"formula": "ZrPdCu", "space_group": "I4mm", "property": "optical response and colour of a metal", "method": {"name": "r²SCAN", "program": "dft", "known_error": "In our tests on 21 metals, its reflectance near 633 nm missed the measured one by 4 percentage points in the median, but by 19 to 28 in copper, TiN and AuAl₂, and in an earlier test by 38 in VN."}, "notes": ["The spectrum is that of independent particles, without local fields or spin–orbit coupling. The free electrons' damping isn't calculated, but taken as 0.1 eV. The transitions between bands are smeared by 0.1 eV, and their lifetimes, which would smooth peaks and dips, are left out.", "A reflectance is a flat surface's at normal incidence, and the colour is that of its mirror reflection in daylight. They and ε are means over polarisations. The film is free-standing and has that mean ε, and the sunlight is AM1.5G. The sphere is far smaller than the wavelength, and a value for a range is a mean over photon energy. The dip is the lowest clear local minimum from 390 to 750 nm, and its place is only rough.", "r²SCAN puts the filled d bands of Cu too high, so any transitions from them begin too low, in a true metal by some tenths of an eV.", "The lowest plasmon is taken as the first energy at which ε₁ rises through zero with an ε₂ under 2, or under 5 if that zero is sharp. The strongest peak of energy loss can lie far higher. Over 8 eV ε₁ often grazes zero, so the plasmon can be many eV wide, and another zero could have counted. Its energy hasn't been tested against measurement."], "values": {"unscreened_plasma_energy_of_free_electrons_eV": 4.24, "least_unscreened_plasma_energy_over_polarisations_eV": 3.73, "polarisation_of_plasmon_and_onset": "across c", "lowest_plasmon_eV": 11.43, "interband_onset_eV": 0.53, "reflectance_percent": {"450 nm": 41, "550 nm": 48, "633 nm": 48, "650 nm": 48}, "permittivity_at_633_nm": {"ε1": 10, "ε2": 20}, "dip_in_reflectance": {"wavelength_nm": 480, "reflectance_percent": 39}, "interband_ε2": {"0.5 eV": 0.65, "0.75 eV": 9.5, "1 eV": 25, "1.25 eV": 14, "1.5 eV": 12, "2 eV": 20, "3 eV": 15, "5 eV": 15}, "colour_CIELAB": {"L*": 74, "a*": 1, "b*": 7, "C*": 7}, "sunlight_absorbed_by_an_opaque_piece_percent": 53, "daylight_through_a_10_nm_film_percent": 26, "width_of_hyperbolic_range_eV": 0.0, "absorption_of_a_small_sphere_in_water_um2_per_um3": {"400 to 700 nm": 11, "700 to 1350 nm": 5.8}, "mean_interband_ε2_from_800_to_2500_nm": 13}, "structure": {"cell": {"a": 3.416, "c": 8.382}, "sites": [["Zr", "2a", 0, 0, 0], ["Pd", "2a", 0, 0, 0.3325], ["Cu", "2a", 0, 0, 0.6681]], "relaxed_in": "r²SCAN", "starting_structure": "a calculated one from the Open Quantum Materials Database"}, "ground_state": {"method": "r²SCAN", "program": "dft", "energy_above_hull_meV_per_atom": 5, "magnetic_order": "none"}, "notes_on_the_results": {"notes": ["The free electrons' plasma energy is 4.24 eV (4.5 across c and 3.7 along c). The plasmon is given for light polarised across c, where the crystal conducts best. That polarisation's ε₁ first rises through zero at 0.74 eV, but with an ε₂ of 14 that is too damped to count as a plasmon. The lowest zero that is sharp, or has little loss, is the plasmon at 11.43 eV.", "Up to 8 eV, the mean ε₂ of the transitions between bands has local peaks of 25 at 1.0 eV, 20 at 2.0 eV and 19 at 3.5 eV. For light polarised across c, the ε₂ of the transitions between bands first reaches 1 at 0.53 eV. A clear window, in which it stays under 1 just above the plasmon, is looked for only where the plasmon lies under 5 eV.", "At 633 nm, depending on the polarisation, it reflects 46% across c and 54% along c, a contrast of 8 points.", "Between 0.5 and 5 eV, a small sphere of it in water absorbs with its most prominent peak at 2.44 eV, where its cross-section for each volume is 15 μm² per μm³ and ε is 2.3 + 15i for the polarisation that absorbs most. By 5 eV that cross-section has risen further, to 36. The sphere's plasmon needs ε₁ near −3.5 and a small ε₂.", "From 4.34 eV to 4.85 eV, ε₁ is negative for one polarisation and positive for another, and that is the widest of several such stretches. But to count as hyperbolic it has to be larger in size than ε₂ in both, and no such range is 0.05 eV wide. Within that stretch it comes nearest at 4.63 eV, where ε is −0.97 + 14i across c and 1.1 + 15i along c."]}, "run_times": {"this_property": ["r²SCAN single point with independent-particle optics (3 atoms, 1,200 k-points, 26 empty bands, k·p interpolation between the k-points): 9.4 min on 4 vCPUs (AMD EPYC)."]}}